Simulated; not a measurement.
{"formula": "ZnMn(SeO4)2", "space_group": "I-4m2", "property": "electronic permittivity and Born charges", "method": {"name": "HSE06 perturbation theory, with the ions held, on the structure from r²SCAN+U (U = 1.7 eV on Mn), in its magnetic order and averaged over that order's domains", "program": "dft", "known_error": "In our tests of HSE06 on 15 magnetic insulators, beside four in which it gave no value or didn't finish, the electronic permittivity was typically 6% from the measured one, and no crystal's mean error was much over 10%, except in two compounds of Eu, whose values were 20 and 51% too high."}, "notes": ["The indices and the reflectance, at normal incidence, hold well below the gap and above the vibrations, and the polarisability is by Clausius and Mossotti's relation. A single permittivity is a mean over directions, and the single index and the reflectance follow from the mean electronic permittivity. The principal indices are listed lowest first, and the birefringence is their spread.", "Tensors have x along a and y in the plane of a and b, and a Born tensor is that of the atom at its site's listed position, with a row for each direction of the field. An element's sites are numbered in the structure's order.", "The structure's stability wasn't tested in HSE06.", "The remaining notes are on the crystal's structure and ground state.", "In our tests on oxides of divalent Mn or Ni, the gap in r²SCAN with a U was mostly too narrow, by up to 1.8 eV.", "r²SCAN+U can choose the wrong magnetic order, or give one to a crystal that really has none."], "caution": "The crystal's structure or ground state is in some doubt; see the notes after the results.", "structure": {"cell": {"a": 6.844, "c": 6.066}, "sites": [["Zn", "2a", 0, 0, 0], ["Mn", "2c", 0, 0.5, 0.25], ["Se", "2b", 0, 0, 0.5], ["Se", "2d", 0, 0.5, 0.75], ["O", "8i", 0.1837, 0, 0.6757], ["O", "8i", 0.314, 0, 0.077]], "relaxed_in": "r²SCAN+U (U = 1.7 eV on Mn)", "starting_structure": "a calculated one from the Alexandria database"}, "values": {"electronic_permittivity": 3.34, "refractive_index": 1.83, "principal_refractive_indices": [1.788, 1.788, 1.902], "birefringence": 0.114, "reflectance_below_the_gap": 0.086, "electronic_polarisability_Å3_per_formula_unit": 14.9, "electronic_permittivity_tensor": [[3.2, 0, 0], [0, 3.2, 0], [0, 0, 3.62]], "born_charges_e": [{"site": "Zn", "mean": 2.88, "tensor": [[2.72, 0, 0], [0, 2.72, 0], [0, 0, 3.21]]}, {"site": "Mn", "mean": 2.75, "tensor": [[2.59, 0, 0], [0, 2.59, 0], [0, 0, 3.09]]}, {"site": "Se1", "mean": 3.46, "tensor": [[3.29, 0, 0], [0, 3.29, 0], [0, 0, 3.81]]}, {"site": "Se2", "mean": 3.44, "tensor": [[3.29, 0, 0], [0, 3.29, 0], [0, 0, 3.75]]}, {"site": "O1", "mean": -1.56, "tensor": [[-1.98, 0, -0.53], [0, -0.97, 0], [-0.37, 0, -1.73]]}, {"site": "O2", "mean": -1.57, "tensor": [[-2.05, 0, -0.57], [0, -0.94, 0], [-0.38, 0, -1.73]]}]}, "ground_state": {"method": "r²SCAN+U", "program": "dft", "energy_above_hull_meV_per_atom": 118, "magnetic_order": "antiferromagnetic"}, "notes_on_the_results": {"notes": ["The remaining notes are on the crystal's structure and ground state.", "In a separate calculation of its elastic constants at 0 K, a strain lowered the structure's energy, so it came out mechanically unstable. These values are for it undistorted."]}, "run_times": {"this_property": ["HSE06 single point (24 atoms, 18 k-points, spin-polarised): 64 s on 16 vCPUs (Intel Xeon).", "HSE06 DFPT permittivity and Born charges with their ground state (24 atoms, 18 k-points, further k-points of its own for the field's response, spin-polarised): 6.6 min on 32 vCPUs (Intel Xeon).", "Together these used 3.8 vCPU-hours."]}}